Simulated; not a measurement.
{"formula": "CsBa2Ti2F11", "space_group": "I-4m2", "property": "orbital make-up of the electronic states", "method": {"name": "r²SCAN+U (U = 1.4 eV on Ti), with Löwdin's projections of the states", "program": "our DFT code", "known_error": "In our tests on eleven compounds of Cr to Ni, VASP's U, which acts on other orbitals than our DFT code's, gave the d states 1 to 9 points more of the valence edge, in one made the lowest empty state another band's, and moved the d states' centre up by up to 0.4 eV and the anion's p down by up to 0.6 in the five where those were compared, while another choice of orbitals often changes a share by 10 to 60% of itself."}, "notes": ["Our DFT code projects the states on free atoms' orbitals, made orthogonal by Löwdin's method, and our own script averages over energy, so counts and shares are approximate.", "A shell's centre is the mean energy of the middle 80% of its filled states, over all its element's atoms, and its marks are the means around their 10% and 90% points. Its count includes its share of the bonds, so a formally empty shell has one too.", "What a shell has below the lowest energy that is counted, as in the 2s bands of N, O and F, is left out, so its count can be short.", "Energies are from the valence-band top, and states are counted down to −12 eV, or −17 for Cs 5p and Ba 5p. A shell may have gaps between its marks, so its centre is a mean and needn't be a level. Weight in a distant band can pull a mark far out, and the centre too.", "The U lowers the filled states of the shell that it acts on and raises the empty ones, so these figures depend on its size.", "The shares of the highest filled and the lowest empty state are means over any states that are degenerate with them. Those within 0.3 eV can differ, since a flatter band nearby can outweigh that state.", "The rest of the states lies in shells that aren't named, such as most elements' outer s, or in no orbital, as between the atoms. Most metals' empty p shells aren't projected on, so their neighbours' counts and shares take in part of that weight.", "The empty d shell of Ba is projected on for the shares, and not for the counts.", "The empty d shell of Cs isn't projected on, so the other atoms' shares take in part of that weight.", "The d shell of Ba is wide enough to take in part of the neighbours' states, so its weight in the filled states can be too high.", "These states are calculated without spin–orbit coupling, which would split Ba 5p and Cs 5p.", "The remaining notes are on the crystal's structure and ground state.", "In our tests on five chlorides and bromides, the gap in r²SCAN with a U was up to 1.5 eV too narrow. We have tested no fluoride, whose gap may be several eV too narrow.", "r²SCAN+U can choose the wrong magnetic order, or give one to a crystal that really has none.", "A U can give moments to a compound with one d electron that really has none, as it does the metal SrVO₃, and VO₂, whose ions really pair.", "With a U, an order of the d orbitals can distort a crystal far more than it really does."], "caution": "The crystal's structure or ground state is in some doubt; see the notes after the results.", "structure": {"cell": {"a": 5.967, "c": 16.048}, "sites": [["Cs", "2a", 0, 0, 0], ["Ba", "2c", 0, 0.5, 0.25], ["Ba", "2d", 0, 0.5, 0.75], ["Ti", "4e", 0, 0, 0.3762], ["F", "2b", 0, 0, 0.5], ["F", "4e", 0, 0, 0.2515], ["F", "16j", 0.2276, 0.2343, 0.3642]], "relaxed_in": "r²SCAN+U (U = 1.4 eV on Ti)", "starting_structure": "a calculated one, made by putting other elements into a structure from the Materials Project or the Crystallography Open Database and relaxing it with the learned potential PET-OMat"}, "values": {"filled_shells": {"Cs 5p": {"electrons_per_atom": 6.0, "centre_eV": -8.44, "lower_mark_eV": -8.5, "upper_mark_eV": -7.4}, "Ba 5p": {"electrons_per_atom": 6.0, "centre_eV": -12.98, "lower_mark_eV": -13.2, "upper_mark_eV": -12.1}, "Ti 3d": {"electrons_per_atom": 2.0, "centre_eV": -3.74, "lower_mark_eV": -6.9, "upper_mark_eV": 0.0}, "F 2p": {"electrons_per_atom": 5.7, "centre_eV": -5.7, "lower_mark_eV": -6.7, "upper_mark_eV": -4.8}}, "shares_within_0.3_eV_of_the_valence_band_top_percent": {"Ti 3d": 84, "F 2p": 14, "Ba 5d": 1, "the rest": 1}, "shares_within_0.3_eV_of_the_conduction_band_bottom_percent": {"Ti 3d": 88, "F 2p": 10, "Ba 5d": 1, "the rest": 2}, "shares_of_the_highest_filled_state_percent": {"Ti 3d": 84, "F 2p": 15, "the rest": 1}, "shares_of_the_lowest_empty_state_percent": {"Ti 3d": 85, "F 2p": 10, "Ba 5d": 2, "the rest": 3}, "other_spins_edge_below_the_valence_band_top_eV": 4.61, "other_spins_edge_above_the_conduction_band_bottom_eV": 0.65, "top_and_bottom_have_opposite_spins": false}, "ground_state": {"method": "r²SCAN+U", "program": "our DFT code", "energy_above_hull_meV_per_atom": 13, "magnetic_order": "ferromagnetic", "kind_of_order_is_decided_in_this_method": false}, "notes_on_the_results": {"notes": ["The highest energy at which Cs 5p holds most of the states is −8.39 eV, and the next band begins 0.75 eV above that. The highest energy at which Ba 5p holds most of the states is −12.79 eV, and the next band begins 4.25 eV above that.", "The remaining notes are on the crystal's structure and ground state.", "The crystal's structure is within 0.1 Å of space group I4/mmm.", "The crystal's relaxation began in space group I4/mmm with 16 atoms in the primitive cell, and didn't keep that symmetry.", "The magnetic order is undecided, since the lowest states are too close to rank with confidence.", "The electrons with a U may settle in several states, and this is the lowest that a search found in this cell."]}, "run_times": {"this_property": ["Our DFT code, r²SCAN+U single point with density of states, 2 runs (16 atoms, 5×5×5 k-mesh, 10×10×10 k-mesh for the density of states, spin-polarised): 1.9 to 2.6 min each on 16 vCPUs (Intel Xeon).", "Of these, the runs added for the analysis of the shells (methods run: r²SCAN+U) used 31 vCPU-minutes.", "Of these, the runs added for the analysis of the band edges (methods run: r²SCAN+U) used 41 vCPU-minutes.", "A calculation may also rest on runs that weren't added for it."]}}